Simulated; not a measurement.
{"formula": "Na2InPuBr6", "space_group": "R3", "property": "magnetic ground state among collinear orders", "method": {"name": "r²SCAN+U (U = 1 eV on Pu)", "program": "dft", "known_error": "Our tests don't give its error for the magnetic order of a compound of Np or Pu, and it can choose the wrong order, or give one to a crystal that really has none."}, "notes": ["The moments are spins alone, and a site's is that within a sphere whose radius is about 0.4 of its atom's shortest bond.", "The values with spin–orbit coupling rest on a further run, with no atom moved and the spins started along c. All the others leave it out. A small change in an actinide's spin doesn't show that the coupling matters little.", "The moments on plutonium are the spins alone, without the orbital moment, which opposes the spin and is usually as large or larger. The real moments on plutonium, and their order, may be quite different, or they may vanish. With five 5f electrons plutonium's real moment is about 1 μB at most, and with six it is zero, so a larger spin here doesn't mean a larger real moment."], "caution": "Some of these results are doubtful; see the notes after them.", "structure": {"cell": {"a": 7.564, "c": 20.65}, "sites": [["Na", "3a", 0, 0, 0], ["Na", "3a", 0, 0, 0.486], ["In", "3a", 0, 0, 0.1966], ["Pu", "3a", 0, 0, 0.6793], ["Br", "9b", -0.0018, 0.3422, 0.4172], ["Br", "9b", 0.0188, 0.6179, 0.2554]], "relaxed_in": "r²SCAN+U (U = 1 eV on Pu)", "starting_structure": "a calculated one from the Alexandria database"}, "values": {"magnetic_order": "ferromagnetic", "kind_of_order_is_decided_in_this_method": false, "net_moment_μB_per_formula_unit": 5.0, "magnetisation_T": 0.17, "site_moments_μB": {"Pu": 4.82}, "with_spin_orbit": {"sizes_of_spin_moments_μB": {"Pu": 4.65}, "net_spin_moment_μB_per_formula_unit": 4.86}, "without_it_on_the_same_k_points": {"sizes_of_spin_moments_μB": {"Pu": 4.82}, "net_spin_moment_μB_per_formula_unit": 5.0}, "list_of_orders": [{"order": "parallel spins", "energy_meV_per_magnetic_atom": 0}, {"order": "spins opposed in none of the Pu–Pu pairs at 7.56 Å and all at 8.14 Å", "energy_meV_per_magnetic_atom": 0.1}, {"order": "spins opposed in all of the Pu–Pu pairs at 7.56 Å and none at 8.14 Å", "energy_meV_per_magnetic_atom": 0.1}, {"order": "spins opposed in half of the Pu–Pu pairs at 7.56 Å and all at 8.14 Å", "energy_meV_per_magnetic_atom": 0.1}]}, "ground_state": {"method": "r²SCAN+U", "program": "dft", "energy_above_hull_meV_per_atom": 18}, "notes_on_the_results": {"notes": ["By their coarse meshes of k-points, the list's energies can be several meV off.", "The magnetic order is undecided, since the lowest states are too close to rank with confidence. One of them has opposed spins and no net moment, and the values are for another. The spins lie 7.6 Å or more apart and hardly couple, so they would be paramagnetic at all but the lowest temperatures.", "This is the lowest state found from eight collinear starts. The list's distances and energies, per Pu, are from rougher runs with fewer k-points, on the structure relaxed from parallel spins. With the full k-points, and relaxed only where that promised a gain, the best other state lies within 0.1 meV per Pu of it. The gap depends on the order: in r²SCAN+U and on the same k-points, another state, with opposed spins and no net moment, has a gap that is 0.07 eV wider. The list leaves out further states, from +0.1 up.", "An order of the f orbitals strains the crystal by up to 0.2% and shifts atoms by up to 0.04 Å, which is averaged out in the structure that is given. Before that averaging, Pu has 6 Br (3 at 2.89, 1 at 2.90 and 2 at 2.91 Å).", "The electrons with a U may settle in several states, and this is the lowest that a search found in this cell. The orbitals with a U have less symmetry than the starting structure, and the atoms were free to follow. A run that starts from free atoms' orbitals, with high parallel spins, ends instead in another insulating state. That lies 5 meV per atom above the lowest state that a search of the orbitals finds, with both on a starting guess that a learned potential had relaxed and DFT hadn't."]}}